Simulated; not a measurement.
{"title": "The residual resistivity of Al3Lu (L12) with vacancies on sites of Al, 5.8 for each 100 of all its sites, which is 8% of its Al sites", "composition, at.%": {"Lu": 26.5, "Al": 73.5}, "the perfect crystal": "Al3Lu (L12), Pm-3m (221)", "series": ["The residual resistivity of Al3Lu (L12) with vacancies on sites of Al", "The residual resistivity of Al3Lu (L12) with defects, about 6 for each 100 of all the crystal's sites", "The residual resistivity of aluminides with vacancies on sites of Al, about 6 for each 100 of all the crystal's sites"], "method": "The Kubo–Greenwood formula, summed by our own script on the levels and velocities of plane-wave PAW DFT in VASP 6.6.1, in r²SCAN, PBEsol and LDA, all on structures that PBEsol relaxed at 400 eV on 2×2×2 k-points. Each method has one self-consistent run on each cell, on 8 other inequivalent k-points, at 400 eV, with a Gaussian smearing of 0.1 eV and the PBE PAW datasets Al and Lu_3. The runs have no spin, and no moments were tried. A periodic cell conducts perfectly by itself, so each one's conductivity, as a mean over directions, was summed with an added scattering rate η of 0.1 to 0.5 eV (a Lorentzian's half width), and fitted to 1/(ρ + aη) + cη. The result is the cells' mean ρ, and the extrapolation is our own. The atoms are at rest, so it leaves out phonons, as well as grain boundaries, surfaces, spin–orbit coupling and localisation beyond the cell.", "structures found by": "Three supercells of different shapes each had 52 Lu and 156 Al sites. In each, 12 random Al atoms were taken out. Each cell was shaken and relaxed on the learned potential PET-MAD, and PBEsol then relaxed its atoms and its cell. The disorder is frozen in, and wasn't annealed. We didn't calculate whether the crystal would hold so much, or would hold it in this form, so a real film may instead have other defects, clusters or a second phase.", "our tests": "We compared about 680 of our results with about 3 defects for each 100 sites, in PBEsol, with the dilute limit by another method and program, which they needn't match exactly. In hosts with ample carriers, about 530 defects with no spin gave a median of 0.99 times that limit, with four fifths between 0.78 and 1.22 times, and all between 0.3 and 2.5. Another 70 weak scatterers, whose limit is under 5 µΩ·cm, gave 0.8 to 2.3 times, and 34 that were run with spin 0.2 to 1.9. In semimetals and other hosts with few carriers, 46 gave 0.1 to 3.3 times. That leaves out the cases that we call unresolved and ten whose guests lay in another place, and no larger amount was compared. The functionals share these errors, so their spread is no bound on them.", "lab check": "This method narrowly passed its lab check on crystals. r²SCAN (or PBEsol, for three with moments) was off by a factor of 1.32 on average, where our limit for passing is 1.35, against the measured residual resistivities of 21 crystals with 2 to 26% of vacancies or solutes. It gave 0.6 to 1.3 times the measured value, but 3.5 times for one nitride whose perfect crystal is unstable. It put in the right order all ten pairs that differ only in amount, and whose measured values differ by over 20%. None had interstitials or exchanged atoms, and none was of NiAl, TiN, Ru, Mo, Rh or Ir.", "results": {"r²SCAN": {"the residual resistivity, in µΩ·cm": 67.3, "the same from each cell alone, µΩ·cm": [59.6, 67.1, 75.1], "the same from η of 0.2 to 0.6 eV, µΩ·cm": 70.4, "the same for the perfect crystal, which should give zero, µΩ·cm": 0.4, "states at the Fermi level, per eV and atom": 0.32, "the perfect crystal's states there": 0.29}, "PBEsol": {"the residual resistivity, in µΩ·cm": 66.9, "the same from each cell alone, µΩ·cm": [57.9, 68.0, 74.6], "the same from η of 0.2 to 0.6 eV, µΩ·cm": 70.3, "the same for the perfect crystal, which should give zero, µΩ·cm": 0.9, "states at the Fermi level, per eV and atom": 0.35, "the perfect crystal's states there": 0.34}, "LDA": {"the residual resistivity, in µΩ·cm": 67.4, "the same from each cell alone, µΩ·cm": [58.8, 68.1, 75.4], "the same from η of 0.2 to 0.6 eV, µΩ·cm": 70.9, "the same for the perfect crystal, which should give zero, µΩ·cm": 1.0, "states at the Fermi level, per eV and atom": 0.35, "the perfect crystal's states there": 0.34}}, "the methods' range, as % of their mean": 1, "the resistivity over the number of defects for each 100 of all the sites, µΩ·cm": {"r²SCAN": 12, "PBEsol": 12, "LDA": 12}, "each element's rough share of the states at the Fermi level within the atoms' spheres, in r²SCAN, %": {"Lu": 67, "Al": 33}, "the relaxed cells, in PBEsol": {"density, g/cm³": 5.77, "the perfect crystal's density, g/cm³": 5.88, "swelling over the perfect crystal with as many sites, % by volume (unsure by 0.5 points or more)": -0.5, "the largest principal strain of any cell against the perfect crystal, at equal volumes, % (unsure by up to 2 points)": 0.3, "rms move of the atoms from their sites, Å": 0.09, "shortest and typical distance from an atom of the first element to the nearest of the second, Å": {"Lu–Lu": [3.75, 4.1], "Lu–Al": [2.88, 2.92], "Al–Al": [2.55, 2.9]}}, "the first cell": {"vectors, Å": [[-0.002, -12.448, -8.342], [-0.003, -8.284, 12.491], [-16.657, -0.004, 0.002]], "atoms, Å": [["Al", -12.48, -14.53, 2.05], ["Al", -10.4, -14.54, -0.03], ["Al", -10.4, -16.58, 2.04], ["Al", -12.49, -14.54, 6.24], ["Al", -10.42, -16.55, 6.27], ["Al", -12.52, -10.37, -2.1], ["Al", -10.43, -10.37, -4.17], ["Al", -10.41, -12.45, -2.08], ["Al", -12.5, -10.39, 2.08], ["Al", -10.41, -10.38, 0.01], ["Al", -10.37, -12.46, 2.06], ["Al", -12.5, -10.41, 6.23], ["Al", -10.38, -10.43, 4.16], ["Al", -10.4, -12.47, 6.24], ["Al", -12.46, -10.36, 10.39], ["Al", -10.39, -10.37, 8.3], ["Al", -10.4, -4.14, -2.08], ["Al", -12.5, -6.19, -2.04], ["Al", -10.42, -6.22, -4.15], ["Al", -10.45, -8.3, -2.07], ["Al", -12.51, -6.22, 2.09], ["Al", -10.43, -6.21, 0.03], ["Al", -10.42, -8.32, 2.08], ["Al", -12.57, -6.22, 6.23], ["Al", -10.45, -6.21, 4.16], ["Al", -10.46, -8.3, 6.24], ["Al", -12.5, -18.66, 2.05], ["Al", -10.44, -6.23, 8.29], ["Al", -10.4, -8.29, 10.37], ["Al", -12.5, -2.04, 2.06], ["Al", -10.4, -2.05, -0.05], ["Al", -10.43, -4.1, 2.09], ["Al", -12.47, -14.52, -2.09], ["Al", -10.45, -4.17, 6.24], ["Al", -12.44, -10.35, -6.24], ["Al", -10.39, -18.61, 4.16], ["Al", -10.41, -12.45, -6.26], ["Al", -8.35, -14.58, 1.98], ["Al", -6.26, -14.55, -0.01], ["Al", -6.26, -16.59, 2.04], ["Al", -8.33, -14.5, 6.28], ["Al", -6.27, -16.56, 6.27], ["Al", -8.34, -10.37, -2.07], ["Al", -6.26, -10.36, -4.17], ["Al", -6.25, -12.44, -2.08], ["Al", -8.31, -10.38, 2.08], ["Al", -6.25, -10.35, 0.01], ["Al", -8.34, -10.39, 6.2], ["Al", -6.26, -10.38, 4.1], ["Al", -6.25, -12.4, 6.24], ["Al", -8.3, -10.34, 10.41], ["Al", -6.25, -4.12, -2.05], ["Al", -8.33, -6.2, -2.05], ["Al", -6.25, -6.19, -4.12], ["Al", -6.24, -8.29, -2.06], ["Al", -8.32, -6.21, 2.12], ["Al", -6.25, -6.19, -0.01], ["Al", -6.25, -8.26, 2.09], ["Al", -6.24, -6.21, 4.2], ["Al", -6.22, -8.33, 6.21], ["Al", -8.33, -18.65, 2.04], ["Al", -6.22, -6.27, 8.33], ["Al", -6.26, -8.32, 10.41], ["Al", -8.41, -2.06, 2.1], ["Al", -6.29, -2.06, 0.09], ["Al", -6.28, -4.11, 2.11], ["Al", -8.32, -14.55, -2.1], ["Al", -6.31, -14.52, -4.2], ["Al", -6.23, -4.16, 6.22], ["Al", -8.33, -10.34, -6.25], ["Al", -6.27, -18.62, 4.15], ["Al", -6.3, -12.44, -6.23], ["Al", -4.17, -14.57, 2.02], ["Al", -2.1, -14.53, -0.03], ["Al", -2.11, -16.6, 2.07], ["Al", -4.19, -14.5, 6.25], ["Al", -2.12, -14.53, 4.18], ["Al", -2.07, -16.6, 6.25], ["Al", -4.15, -10.37, -2.09], ["Al", -2.07, -10.36, -4.2], ["Al", -2.09, -12.42, -2.11], ["Al", -4.18, -10.37, 2.07], ["Al", -2.09, -10.37, -0.01], ["Al", -2.12, -12.45, 2.07], ["Al", -4.18, -10.39, 6.21], ["Al", -2.1, -10.39, 4.16], ["Al", -2.11, -12.44, 6.23], ["Al", -4.22, -10.34, 10.47], ["Al", -2.11, -10.38, 8.34], ["Al", -2.09, -4.11, -2.07], ["Al", -4.15, -6.19, -2.06], ["Al", -2.07, -14.5, 8.3], ["Al", -2.05, -8.29, -2.08], ["Al", -4.17, -6.18, 2.09], ["Al", -2.07, -6.19, 0.01], ["Al", -2.07, -8.3, 2.08], ["Al", -4.11, -6.23, 6.23], ["Al", -2.06, -6.22, 4.16], ["Al", -2.05, -8.3, 6.24], ["Al", -4.16, -18.68, 2.08], ["Al", -2.07, -6.25, 8.32], ["Al", -2.11, -8.31, 10.43], ["Al", -2.09, -2.04, -0.01], ["Al", -2.07, -4.1, 2.08], ["Al", -4.17, -14.52, -2.12], ["Al", -2.08, -14.49, -4.2], ["Al", -2.06, -4.17, 6.23], ["Al", -4.21, -10.37, -6.24], ["Al", -2.12, -18.66, 4.17], ["Al", -2.09, -12.44, -6.26], ["Al", -0.01, -14.53, 2.06], ["Al", -14.58, -14.52, -0.01], ["Al", -14.57, -16.61, 2.06], ["Al", -0.01, -14.55, 6.24], ["Al", -14.55, -14.54, 4.12], ["Al", -14.55, -16.6, 6.22], ["Al", -16.64, -10.37, -2.12], ["Al", -14.55, -10.38, -4.18], ["Al", -14.57, -12.47, -2.1], ["Al", 0.0, -10.37, 2.07], ["Al", -14.58, -10.38, -0.03], ["Al", -14.57, -12.45, 2.07], ["Al", -16.66, -10.41, 6.25], ["Al", -14.57, -10.41, 4.2], ["Al", -14.57, -12.54, 6.22], ["Al", -14.56, -10.42, 8.29], ["Al", -14.56, -4.11, -2.07], ["Al", -0.02, -6.14, -2.04], ["Al", -16.65, -6.21, 2.08], ["Al", -14.58, -6.2, -0.02], ["Al", -14.58, -8.3, 2.08], ["Al", -16.63, -6.23, 6.24], ["Al", -14.58, -6.21, 4.18], ["Al", -0.01, -18.7, 2.08], ["Al", -14.59, -6.24, 8.29], ["Al", -14.56, -8.3, 10.39], ["Al", -16.6, -2.02, 2.06], ["Al", -14.54, -2.04, -0.02], ["Al", -14.56, -4.16, 2.08], ["Al", -0.01, -14.51, -2.1], ["Al", -14.54, -14.5, -4.18], ["Al", -14.59, -16.56, -2.1], ["Al", -14.55, -18.65, 4.19], ["Al", -14.54, -12.38, -6.26], ["Lu", -12.51, -16.6, -0.03], ["Lu", -12.46, -16.56, 4.14], ["Lu", -12.46, -12.46, -4.17], ["Lu", -12.49, -12.45, -0.01], ["Lu", -12.46, -12.5, 4.14], ["Lu", -12.5, -12.48, 8.33], ["Lu", -12.55, -8.26, -4.12], ["Lu", -12.52, -8.3, 0.0], ["Lu", -12.52, -8.31, 4.16], ["Lu", -12.51, -8.31, 8.3], ["Lu", -12.49, -4.12, 0.01], ["Lu", -12.49, -4.12, 4.16], ["Lu", -12.46, -20.71, 4.13], ["Lu", -8.33, -16.67, -0.09], ["Lu", -8.33, -16.49, 4.15], ["Lu", -8.36, -12.45, -4.15], ["Lu", -8.31, -12.46, 0.0], ["Lu", -8.25, -12.56, 4.1], ["Lu", -8.3, -12.41, 8.34], ["Lu", -8.34, -8.28, -4.13], ["Lu", -8.34, -8.28, 0.01], ["Lu", -8.35, -8.28, 4.18], ["Lu", -8.32, -8.29, 8.28], ["Lu", -8.35, -4.13, 0.03], ["Lu", -8.36, -4.16, 4.19], ["Lu", -8.35, -20.7, 4.15], ["Lu", -4.16, -16.63, -0.05], ["Lu", -4.21, -16.56, 4.16], ["Lu", -4.19, -12.46, -4.19], ["Lu", -4.19, -12.45, 0.0], ["Lu", -4.25, -12.49, 4.1], ["Lu", -4.2, -12.41, 8.35], ["Lu", -4.16, -8.28, -4.15], ["Lu", -4.16, -8.28, 0.01], ["Lu", -4.15, -8.29, 4.15], ["Lu", -4.17, -8.33, 8.33], ["Lu", -4.17, -4.1, 0.05], ["Lu", -4.16, -4.11, 4.14], ["Lu", -4.2, -12.46, -8.29], ["Lu", -0.01, -16.6, -0.01], ["Lu", -16.66, -16.62, 4.16], ["Lu", -16.64, -12.43, -4.21], ["Lu", -0.01, -12.45, -0.02], ["Lu", -0.02, -12.48, 4.15], ["Lu", -16.65, -12.46, 8.32], ["Lu", -16.58, -8.24, -4.12], ["Lu", -16.64, -8.29, -0.02], ["Lu", -16.63, -8.32, 4.17], ["Lu", -16.65, -8.34, 8.35], ["Lu", -16.65, -4.08, 0.01], ["Lu", -16.64, -4.11, 4.15], ["Lu", -16.65, -20.71, 4.16]]}, "run_times": ["relaxations with the learned potential PET-MAD, and not DFT, 4 runs (196 to 208 atoms): 25 to 33 s each on 4 vCPUs (AMD EPYC, Intel Xeon).", "PBEsol relaxation, in VASP, 4 runs (196 to 208 atoms): 726 to 2,857 s each on 32 vCPUs (AMD EPYC, Intel Xeon).", "r²SCAN single point with optical matrix elements, in VASP, 6 runs (196 to 208 atoms): 1,738 to 4,263 s each on 32 vCPUs (AMD EPYC, Intel Xeon).", "PBEsol single point with optical matrix elements, in VASP, 6 runs (196 to 208 atoms): 1,517 to 2,097 s each on 32 vCPUs (AMD EPYC, Intel Xeon).", "LDA single point with optical matrix elements, in VASP, 6 runs (196 to 208 atoms): 1,355 to 2,031 s each on 32 vCPUs (AMD EPYC, Intel Xeon)."]}